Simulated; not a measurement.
{"formula": "MgTi2O5", "space_group": "Cmcm", "property": "infrared spectrum", "method": {"name": "r²SCAN, from the harmonic vibrations at Γ and the Born charges", "program": "dft", "known_error": "In our tests of r²SCAN on 200 measured infrared and Raman lines of 41 crystals, half of the frequencies were within 1.6% and nine in ten within 7%, soft ones worst, but no intensity was compared with a measurement."}, "notes": ["By symmetry, the optical modes are 8Ag + 5B1g + 3B2g + 8B3g, seen in Raman spectra alone; 7B1u + 7B2u + 4B3u, seen in infrared spectra alone; and 3Au, seen in neither.", "The lines are at their harmonic, transverse frequencies. Stability away from Γ wasn't calculated. Only some are described one by one, mostly the strongest. Intensities are areas, averaged over directions and for a mole of the formula as it's written. A relative one has the largest as 100, and is null where symmetry forbids the line. Brackets give the direction of the field that is absorbed. Only the main shares of the kinetic energy are given. A line with no motion named may still stretch bonds.", "The remaining notes are on the crystal's structure and ground state.", "In a wide-gap oxide of Ti, V, Nb, Ta, Mo or W, the gap in r²SCAN is typically 0 to 15% below the measured edge of absorption, by our tests."], "values": {"infrared_active_lines": 18, "strongest_line_cm-1": 421, "its_intensity_km_per_mol": 3461, "total_intensity_km_per_mol": 11537, "highest_polar_longitudinal_frequency_cm-1": 904, "lines": [{"frequency_cm-1": 120, "symmetry": "Au", "relative_intensity": null, "raman_active": false, "kinetic_energy": "Ti 68%, O 32%"}, {"frequency_cm-1": 242, "symmetry": "B1u (∥ c)", "relative_intensity": 58, "raman_active": false, "kinetic_energy": "O 63%, Ti 35%", "motion": "stretches Ti–O"}, {"frequency_cm-1": 253, "symmetry": "B3u (∥ a)", "relative_intensity": 13, "raman_active": false, "kinetic_energy": "Mg 55%, Ti 29%, O 16%"}, {"frequency_cm-1": 293, "symmetry": "B3u (∥ a)", "relative_intensity": 13, "raman_active": false, "kinetic_energy": "O 83%, Ti 15%"}, {"frequency_cm-1": 294, "symmetry": "B2u (∥ b)", "relative_intensity": 40, "raman_active": false, "kinetic_energy": "O 78%"}, {"frequency_cm-1": 421, "symmetry": "B3u (∥ a)", "relative_intensity": 100, "raman_active": false, "kinetic_energy": "O 68%, Mg 25%", "motion": "stretches Ti–O"}, {"frequency_cm-1": 448, "symmetry": "B2u (∥ b)", "relative_intensity": 17, "raman_active": false, "kinetic_energy": "O 76%, Ti 23%"}, {"frequency_cm-1": 466, "symmetry": "B1u (∥ c)", "relative_intensity": 22, "raman_active": false, "kinetic_energy": "O 88%"}, {"frequency_cm-1": 766, "symmetry": "B2u (∥ b)", "relative_intensity": 30, "raman_active": false, "kinetic_energy": "O 86%", "motion": "stretches Ti–O"}, {"frequency_cm-1": 790, "symmetry": "Ag", "relative_intensity": null, "raman_active": true, "kinetic_energy": "O 90%", "motion": "stretches Ti–O"}], "all_absorbing_lines_cm-1": [124, 214, 242, 253, 274, 293, 294, 335, 374, 381, 421, 448, 466, 555, 578, 641, 736, 766], "their_relative_intensities": [1, 1, 58, 13, 5, 13, 40, 10, 0, 4, 100, 17, 22, 11, 0, 4, 4, 30]}, "structure": {"cell": {"a": 3.728, "b": 9.724, "c": 10.015}, "sites": [["Mg", "4c", 0, 0.196, 0.25], ["Ti", "8f", 0, 0.1328, 0.5672], ["O", "4c", 0, 0.7833, 0.25], ["O", "8f", 0, 0.0465, 0.113], ["O", "8f", 0, 0.3137, 0.0623]], "relaxed_in": "r²SCAN", "starting_structure": "a calculated one from the Materials Project"}, "measured": ["The measured highest Raman-active phonon that isn't an LO mode is 784 cm⁻¹, at room temperature, by Raman spectroscopy, on a powder (He et al., 2016).", "A measured frequency includes anharmonicity, which a harmonic one leaves out, and a mode that the measurement doesn't see can lie higher."], "ground_state": {"method": "r²SCAN", "program": "dft", "energy_above_hull_meV_per_atom": 0, "magnetic_order": "none"}, "notes_on_the_results": {"notes": ["The Born charges, as means over directions and each element's atoms, are 2.22 for Mg, 5.25 for Ti and −2.54 for O."]}, "run_times": {"this_property": ["r²SCAN DFPT Γ-point phonons, permittivity and Born charges with their ground state (16 atoms, 48 k-points, 256-point k-mesh for the field's response in a reduced basis): 6.8 min on 16 vCPUs (AMD EPYC)."]}}